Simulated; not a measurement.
{"formula": "VFe3Rh4", "space_group": "Pmma", "property": "relaxed structure and formation energy", "method": {"name": "r²SCAN", "program": "dft", "known_error": "On magnetic metals in our tests, it missed measured formation enthalpies by 0.08 eV per atom and volumes by 2% on average. Its competing phases and elements may have used any of our builds. Put on one zero, their energies agreed within 0.13 meV per atom in nine of ten, but about one magnetic run in fifty ended in another state."}, "notes": ["A learned potential took the relaxation's first steps, and DFT finished it. No distortion of lower symmetry was looked for, except any that an order of spins or orbitals brings, so the crystal may be unstable against one.", "The hull is built from a list of measured and predicted phases of these elements, in the same method. Most of those were relaxed by a learned potential and then loosely by DFT, which in a few left the potential's cell as it was.", "In our tests the cohesive energies of 22 transition metals missed by 0.4 eV per atom on average, and a compound carries its elements' errors in proportion.", "The states at the Fermi level are averaged over about 0.1 eV.", "A label such as Fe1 counts that element's sites, in the structure's order.", "The formation energy is relative to bcc V, ferromagnetic bcc Fe and fcc Rh.", "Our list of phases has no other structure of this formula, so none was compared.", "r²SCAN puts the magnetic metals Cr, Fe and Co too low in energy beside many of their compounds, so one that has been made can seem unstable, most of all where that element is among its competing phases. In our tests, the formation energies of CoSb, Co₂P, Zr₂Co, HfCo₂, FeGe, FeSi and Cr₃Si lay about 0.1 to 0.2 eV per atom above measured ones, but those of Pt's alloys with Cr or Fe (CrPt₃, FePt, FePt₃ and Fe₃Pt) lay about as far below.", "The calculation leaves out spin–orbit coupling, which is strong on Rh, and can change or remove the moments, and with them the order and any gap.", "r²SCAN can give a metal moments that are too large, or that the real one lacks, and can choose the wrong order."], "caution": "Some of these results are doubtful; see the notes after them.", "values": {"formation_energy_eV_per_atom": -0.235, "energy_above_hull_meV_per_atom": 64, "cohesive_energy_eV_per_atom": 5.29, "band_gap_eV": 0.0, "states_at_fermi_level_per_eV_per_atom": 0.79, "unenhanced_sommerfeld_coefficient_mJ_per_K2_per_mol_of_atoms": 1.87, "density_g_per_cm3": 9.72, "volume_Å3_per_atom": 13.46, "magnetic_order": "ferrimagnetic", "kind_of_order_is_decided_in_this_method": true, "net_moment_μB_per_formula_unit": 11.35, "dimensions_of_bonding": 3, "is_polar": false, "nearest_neighbours_Å": {"Fe–Rh": 2.58, "V–Rh": 2.61}, "neighbours": {"V": "8 Rh (4 at 2.61 and 4 at 2.62 Å) and 4 Fe (2 at 2.86 and 2 at 2.97 Å)", "Fe1": "8 Rh (4 at 2.58 and 4 at 2.60 Å), 2 Fe at 2.87 Å and 2 V at 2.97 Å", "Fe2": "8 Rh (4 at 2.60, 2 at 2.61 and 2 at 2.63 Å), 2 V at 2.86 Å and 2 Fe at 2.97 Å", "Fe3": "8 Rh (4 at 2.58, 2 at 2.59 and 2 at 2.60 Å) and 4 Fe (2 at 2.87 and 2 at 2.97 Å)", "Rh1": "6 Fe (2 at 2.58 and 4 at 2.60 Å), 2 V at 2.62 Å and 4 Rh (2 at 2.86, 1 at 2.93 and 1 at 3.00 Å)", "Rh2": "6 Fe at 2.58 to 2.63 Å, 2 V at 2.61 Å and 4 Rh (2 at 2.86, 1 at 2.92 and 1 at 3.02 Å)"}, "lowest_mixture_of_other_formulas": [{"formula": "Fe5Rh3", "space_group": "Cmmm", "share_of_atoms": 0.6, "formation_energy_eV_per_atom": -0.212, "structure_is_from": "Alexandria"}, {"formula": "VRh3", "space_group": "P6_3/mmc", "share_of_atoms": 0.3, "formation_energy_eV_per_atom": -0.424, "structure_is_from": "the Materials Project"}, {"formula": "VRh", "space_group": "Cmmm", "share_of_atoms": 0.1, "formation_energy_eV_per_atom": -0.442, "structure_is_from": "the Materials Project"}], "energy_above_that_mixture_meV_per_atom": 64}, "structure": {"cell": {"a": 8.465, "b": 5.932, "c": 4.288}, "sites": [["V", "2a", 0, 0, 0], ["Fe", "2b", 0, 0.5, 0], ["Fe", "2e", 0.25, 0, 0.4478], ["Fe", "2f", 0.25, 0.5, 0.4514], ["Rh", "4h", 0, 0.2532, 0.5], ["Rh", "4k", 0.25, 0.2542, 0.9501]], "relaxed_in": "r²SCAN", "before_relaxation": {"source": "a calculated one from the Alexandria database", "space_group": "Pmma", "cell": {"a": 8.614, "b": 5.465, "c": 4.522}, "sites": [["V", "2a", 0, 0, 0], ["Fe", "2b", 0, 0.5, 0], ["Fe", "2e", 0.25, 0, 0.362], ["Fe", "2f", 0.25, 0.5, 0.3549], ["Rh", "4h", 0, 0.2489, 0.5], ["Rh", "4k", 0.25, 0.2519, 0.8681]]}}, "notes_on_the_results": {"notes": ["The crystal's relaxation moved far from the starting structure.", "The VRh₃ in the mixture lies 9 meV per atom below a measured form, which is in space group Pm-3m (COD 1523066)."]}, "run_times": {"relaxation_and_ground_state": ["The learned potential PET-OMat, first guess at the structure, which DFT may not use (16 atoms): 13 s on 4 vCPUs (AMD EPYC).", "r²SCAN single point (16 atoms, 48 k-points, spin-polarised): 96 s on 4 vCPUs (Intel Xeon).", "r²SCAN single point, 3 runs (16 atoms, spin-polarised, light settings): from 30 s (150 k-points) to 5.8 min (144 k-points) on 16 vCPUs (Intel Xeon), summing to 7.3 min.", "r²SCAN relaxation, 3 runs (16 atoms, 180 k-points, spin-polarised): from 26 s (2 steps) to 56 s (9 steps) on 16 vCPUs (Intel Xeon), summing to 1.9 min.", "r²SCAN single point (16 atoms, 144 k-points, light settings): 24 s on 4 vCPUs (Intel Xeon).", "r²SCAN single point, 67 runs (spin-polarised): from 8 s to 85 s (both of those: 16 atoms, 144 k-points, light settings) on 16 vCPUs (Intel Xeon), summing to 34 min.", "r²SCAN single point with band energies (16 atoms, 384 k-points, bands at 204 k-points, spin-polarised): 74 s on 16 vCPUs (Intel Xeon).", "Together these used 12 vCPU-hours."]}}